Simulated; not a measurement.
{"formula": "YMn2Ga4", "space_group": "I4/mmm", "property": "orbital make-up of the electronic states", "method": {"name": "r²SCAN, with Löwdin's projections of the states", "program": "our DFT code", "known_error": "In our tests on 61 crystals, our DFT code and VASP agreed within 0.05 eV on a centre and 1 point on a share nine times in ten, but another choice of orbitals often changes a share by 10 to 60% of itself, and typically moves a centre by 0.1 eV, or by 0.3 for an early metal's d and 0.7 for a metal's p."}, "notes": ["Our DFT code projects the states on free atoms' orbitals, made orthogonal by Löwdin's method, and our own script averages over energy, so counts and shares are approximate.", "A shell's centre is the mean energy of the middle 80% of its filled states, over all its element's atoms, and its marks are the means around their 10% and 90% points. Its count includes its share of the bonds, so a formally empty shell has one too.", "Energies are from the Fermi level, and states are counted down to −12 eV, or −17 for Y 4d, Ga 4s and Ga 4p. A shell may have gaps between its marks, so its centre is a mean and needn't be a level. Weight in a distant band can pull a mark far out, and the centre too.", "Densities of states are of both spins, and are converged to about 5%, except beside narrow peaks and in dips. Those at the Fermi level are averaged over about 0.1 eV, so beside a steep edge they take in its tail.", "The rest of the states lies in shells that aren't named, such as most elements' outer s, or in no orbital, as between the atoms. Most metals' empty p shells aren't projected on, so their neighbours' counts and shares take in part of that weight.", "The d shell of Y is wide enough to take in part of the neighbours' states, so its weight in the filled states and at the Fermi level can be too high.", "The remaining notes are on the crystal's structure and ground state.", "r²SCAN can give a metal moments that are too large, or that the real one lacks, and can choose the wrong order."], "structure": {"cell": {"a": 6.634, "c": 5.285}, "sites": [["Y", "2a", 0, 0, 0], ["Mn", "4d", 0, 0.5, 0.25], ["Ga", "8h", 0.3045, 0.3045, 0]], "relaxed_in": "r²SCAN", "starting_structure": "a calculated one from the Alexandria database"}, "values": {"filled_shells": {"Y 4d": {"electrons_per_atom": 2.3, "centre_eV": -2.82, "lower_mark_eV": -7.6, "upper_mark_eV": -0.3}, "Mn 3d": {"electrons_per_atom": 5.7, "centre_eV": -2.57, "lower_mark_eV": -4.2, "upper_mark_eV": -0.7}, "Ga 4s": {"electrons_per_atom": 1.1, "centre_eV": -7.09, "lower_mark_eV": -10.0, "upper_mark_eV": -2.6}, "Ga 4p": {"electrons_per_atom": 2.3, "centre_eV": -3.61, "lower_mark_eV": -8.1, "upper_mark_eV": -0.9}}, "states_at_the_fermi_level_per_eV_per_atom": 0.38, "mean_states_per_eV_per_atom_in_ranges_from_the_fermi_level": {"−1.5 to 0 eV": 0.51, "−0.3 to 0 eV": 0.48, "0 to 0.3 eV": 0.38, "0 to 1.5 eV": 0.48}, "shares_at_the_fermi_level_percent": {"Mn 3d": 39, "Ga 4p": 26, "Y 4d": 24, "Ga 4s": 5, "the rest": 5}, "states_at_the_fermi_level_per_eV_per_atom_of_its_element": {"Y 4d": 0.65, "Mn 3d": 0.52, "Ga 4s": 0.032, "Ga 4p": 0.17}}, "ground_state": {"method": "r²SCAN", "program": "our DFT code", "energy_above_hull_meV_per_atom": 72, "magnetic_order": "antiferromagnetic"}, "notes_on_the_results": {"notes": ["Within 1.5 eV of the Fermi level the density of states, per eV and atom and averaged over about 0.1 eV, is highest (0.69) at +0.65 eV. Within 1.5 eV of the Fermi level it is lowest (0.32) at +1.10 eV."]}, "run_times": {"this_property": ["Our DFT code, r²SCAN single point with density of states (14 atoms, 252 k-points, 1,300-point k-mesh for the density of states, spin-polarised): 35 s on 16 vCPUs (AMD EPYC)."]}}